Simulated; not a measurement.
{"property": "binding energies and charge levels of a defect pair", "host": "Hf₀.₅Zr₀.₅O₂ in hafnia's polar orthorhombic form, with Hf and Zr in alternate (001) planes", "formula": "HfZrO4", "space_group": "Pc", "defect": "Y on a site of Hf next to Y on a site of Hf", "symbol": "Y_Hf–Y_Hf", "method": "The defects' values and the gaps are calculated by DFT, and not measured. The main ones are the hybrid HSE06's, with PBE0's and r²SCAN's beside them where those were obtained. The program is the DFT code, a plane-wave PAW code, at 420 eV, with one mean-value k-point in each supercell. In every functional the cell is held at r²SCAN's lattice, and the host's sites and the distances between them are r²SCAN's. At each charge r²SCAN relaxed many starts in the small cell (sites, bonds made or broken, spins and random moves), and the best of those in the main cell. HSE06 then relaxed the best few at the charges that might be stable, with further starts where a carrier might settle on one atom. PBE0, whose gap is wider, relaxed HSE06's lowest states again. Charged cells have Kumagai and Oba's correction (Phys. Rev. B 89, 195205), by our own code, with the static permittivity. Band edges are the perfect crystal's in the same functional, a hybrid's from a coarse mesh plus r²SCAN's change to a fine one, and they aren't shifted to the measured gap. As a check of the size, r²SCAN's lowest structures were relaxed again in the large cell. There is no spin–orbit coupling, dispersion term or vibrational energy. Each run's spin is collinear and fixed. Open shells with no net spin were tried only on dangling bonds in a covalent crystal, or where some moments had turned over by themselves. Holes on separate anions were mostly tried only with parallel spins, so their net spin is undecided.", "known_error": "Against 60 measured levels of pairs, most of them in Si and none a deep one in an oxide, this method's HSE06 missed by 0.09 eV on average and by at most 0.42, so close levels or spins may be in the wrong order, and 14 of the 60 came out metastable or at or beyond a band's edge. Against 18 measured binding energies HSE06 missed by 0.21 eV on average and by at most 0.74, nearly always binding too strongly. Other functionals' values weren't checked against measurements. Levels in wide-gap oxides and nitrides are probably less sure, since they move with the share of exact exchange. The large cell moved about 95% of r²SCAN's levels and bindings by 0.09 eV or less, though it tends to move a layered host's further. Searching 61 defects again, with three times the random moves, found a lower state in HSE06 for 5 of them, by 0.2 to 0.5 eV, and at 7 of 183 stable charges.", "definitions": "The two parts are nearest neighbours of their kinds of site, and an interstitial lies beside its partner or on an atom beside it. A binding energy is the separate parts' energy less the pair's, so it's positive where they attract. At a fixed charge the parts share it in the cheapest way that their counted states allow, which may leave a hole (h⁺) or an electron (e⁻) to the crystal. At a given Fermi level each has its own stable charge, and electrons come and go at that level. A neutral defect is the lowest of its neutral state and its charged ones with their carriers given to the crystal, at the band's edge or self-trapped. Each charge has the lowest sites, shape and spin that were found for it, so a level may join states on unlike sites. Levels are thermodynamic. Stable charges, structures and unlabelled values are HSE06's. A level at or just beyond an edge is of a localised state, and may lie inside the real gap, above all where HSE06's is too narrow. Another functional's values are for the same charges, from its own valence band, and may lie outside its own gap. They're left out where no such state was obtained in it, or its lowest isn't counted. A state isn't counted if a carrier has over 30% of its weight spread on the far half of the atoms, so shallow, hydrogen-like levels are missing, and such a donor or acceptor shows as charged across the gap. Nor is one in which the host breaks down at an extreme charge, by joining its anions with more holes than the parts bring or by further atoms leaving their sites, though most that have a milder charge's shape do count, as do most pairs with v_O at +2. Such states weren't searched in full. A state's energy is its cell's less the perfect cell's, with its electrons exchanged at the valence band's top and no reservoir for its atoms. Its nearest atoms are in Å from its middle. An atom's moment is the spin in its share of the cell, which can be a neighbour's dangling bond's. A small v is a vacancy.", "notes_with_values_in_HSE06_unless_they_name_another_method": ["At charges of +5 and above the search is much less sure in this polar host. In HSE06, like defects in polar HfO₂ and Hf₀.₅Zr₀.₅O₂ differed there by up to 2 eV.", "Some of these results are doubtful; see the notes after them."], "band_gap_eV": {"HSE06": 5.58, "PBE0": 6.35, "r2SCAN": 4.47}, "binding_energies": {"at_fixed_charge": [{"reaction": "Y_Hf(+1) + Y_Hf(+1) → Y_Hf–Y_Hf(+2)", "doubt": "Undecided, since in HSE06 it would move by -0.5 eV with the rearranged states that aren't counted.", "binding_eV": {"HSE06": 0.23, "PBE0": 0.24, "r2SCAN": -0.25, "r2SCAN_in_the_large_cell": -0.28}}, {"reaction": "Y_Hf(0) + Y_Hf(+1) → Y_Hf–Y_Hf(+1)", "doubt": "Undecided, since in HSE06 it would move by -0.6 eV with the rearranged states that aren't counted.", "binding_eV": {"HSE06": 0.22, "PBE0": 0.23, "r2SCAN": 0.04, "r2SCAN_in_the_large_cell": 0.01}}, {"reaction": "Y_Hf(0) + Y_Hf(0) → Y_Hf–Y_Hf(0)", "doubt": "Undecided, since in HSE06 it would move by -0.5 eV with the rearranged states that aren't counted.", "binding_eV": {"HSE06": 0.18, "PBE0": 0.19, "r2SCAN": -0.03, "r2SCAN_in_the_large_cell": -0.02}}, {"reaction": "Y_Hf(-1) + Y_Hf(-1) → Y_Hf–Y_Hf(-2)", "binding_eV": {"HSE06": -0.18, "PBE0": -0.18, "r2SCAN": -0.18, "r2SCAN_in_the_large_cell": -0.2}}], "by_fermi_level_in_HSE06": [{"fermi_level": "the host's own trapped hole's", "reaction": "Y_Hf(+1) + Y_Hf(+1) → Y_Hf–Y_Hf(+2)", "doubt": "Undecided, since in HSE06 it would move by -0.5 eV with the rearranged states that aren't counted.", "binding_eV": {"HSE06": 0.23}}, {"fermi_level": "mid-gap", "reaction": "Y_Hf(-1) + Y_Hf(-1) → Y_Hf–Y_Hf(-2)", "binding_eV": {"HSE06": -0.18}}, {"fermi_level": "the conduction band's bottom", "reaction": "Y_Hf(-1) + Y_Hf(-1) → Y_Hf–Y_Hf(-2)", "binding_eV": {"HSE06": -0.18}}], "between_neutral_defects_in_HSE06": {"binding_eV": {"HSE06": 0.18}, "with_their_carriers_in_the_crystal": []}}, "stable_charges_in_HSE06": [2, 1, 0, -2], "charge_transition_levels": [{"transition": "(+2/+1)", "above_valence_band_eV": {"HSE06": 0.48, "PBE0": 0.86, "r2SCAN": -0.43, "r2SCAN_in_the_large_cell": -0.41}, "below_conduction_band_in_HSE06_eV": 5.1}, {"transition": "(+1/0)", "above_valence_band_eV": {"HSE06": 0.5, "PBE0": 0.89, "r2SCAN": -0.08, "r2SCAN_in_the_large_cell": -0.08}, "below_conduction_band_in_HSE06_eV": 5.08}, {"transition": "(0/-2)", "above_valence_band_eV": {"HSE06": 0.78, "PBE0": 1.16, "r2SCAN": 0.11, "r2SCAN_in_the_large_cell": 0.13}, "below_conduction_band_in_HSE06_eV": 4.8}], "levels_of_metastable_charges_between": [{"transition": "(0/-1)", "above_valence_band_eV": {"HSE06": 0.83, "r2SCAN": 0.06}, "below_conduction_band_in_HSE06_eV": 4.75}, {"transition": "(-1/-2)", "above_valence_band_eV": {"HSE06": 0.73, "r2SCAN": 0.17}, "below_conduction_band_in_HSE06_eV": 4.85}], "parts_alone": {"Y_Hf": {"stable_charges_in_HSE06": [1, 0, -1], "charge_transition_levels": [{"transition": "(+1/0)", "above_valence_band_eV": {"HSE06": 0.47, "PBE0": 0.84, "r2SCAN": -0.15, "r2SCAN_in_the_large_cell": -0.12}, "below_conduction_band_in_HSE06_eV": 5.11}, {"transition": "(0/-1)", "above_valence_band_eV": {"HSE06": 0.6, "PBE0": 0.98, "r2SCAN": 0.04, "r2SCAN_in_the_large_cell": 0.05}, "below_conduction_band_in_HSE06_eV": 4.98}]}}, "states": [{"method": "HSE06", "charge": 2, "stable_for_fermi_levels_eV": [0.0, 0.48], "net_spin_μB": 2, "structure": "One Y lies on a 7-fold site of Hf, with 8 O at 2.11 to 3.00 Å. One Y lies on a 7-fold site of Hf, with 8 O at 2.17 to 3.02 Å. Those two atoms are 3.67 Å apart. Of the host's other atoms, these have drawn together: O–O from 2.53 to 1.46 Å and Zr–O from 3.23 to 2.49 Å. Of the host's other atoms, these have drawn apart: O–Zr from 2.03 to 2.77 Å. Its largest moments, in μB, are 0.77 on O, 0.76 on O, 0.16 on O and 0.14 on O.", "energy_eV": {"HSE06": 23745.705}, "of_which_Kumagai_Oba_correction_eV": -0.106, "nearest_atoms": ["Y -1.38 1.20 -0.09", "Y 1.38 -1.20 0.09", "O -2.15 3.05 -0.75", "O 0.50 -2.99 -0.75", "O -0.18 -0.21 -1.28", "O -2.69 0.06 1.33", "O -2.93 0.08 -1.28", "O 1.97 -2.23 2.00", "O -0.56 1.52 2.02", "O 2.58 0.23 -1.24", "O -0.06 0.24 1.52", "O 3.29 -2.27 -0.72", "O 2.73 0.16 1.43", "O 0.66 2.25 -0.75", "O 3.09 2.79 -0.67", "O 5.74 -2.84 -0.69"], "next_state_found": {"method": "HSE06", "higher_by_eV": {"HSE06": 0.09}, "net_spin_μB": 2, "structure": "One Y lies on a 7-fold site of Hf, with 8 O at 2.09 to 2.95 Å. One Y lies on a 7-fold site of Hf, with 8 O at 2.23 to 3.06 Å. Those two atoms are 3.64 Å apart. Of the host's other atoms, these have drawn together: O–O from 2.53 to 1.46 Å and Zr–O from 3.23 to 2.45 Å. Of the host's other atoms, these have drawn apart: O–Zr from 2.03 to 2.71 Å. Its largest moments, in μB, are 0.83 on O and 0.81 on O."}}, {"method": "HSE06", "charge": 1, "stable_for_fermi_levels_eV": [0.48, 0.5], "net_spin_μB": 1, "structure": "One Y lies on a 7-fold site of Hf, with 8 O at 2.10 to 2.99 Å. One Y lies on a 7-fold site of Hf, with 7 O at 2.24 to 2.42 Å. Those two atoms are 3.62 Å apart. Of the host's other atoms, these have drawn together: O–O from 2.53 to 1.46 Å and Zr–O from 3.23 to 2.46 Å. Of the host's other atoms, these have drawn apart: O–Zr from 2.03 to 2.75 Å. Its largest moments, in μB, are 0.81 on O.", "energy_eV": {"HSE06": 23746.184}, "of_which_Kumagai_Oba_correction_eV": -0.101, "nearest_atoms": ["Y -1.40 1.13 -0.11", "Y 1.40 -1.13 0.11", "O -2.20 2.94 -0.81", "O 3.10 -2.30 -0.75", "O -0.19 -0.32 -1.30", "O -2.68 -0.02 1.32", "O 2.54 0.21 -1.27", "O 1.96 -2.25 1.97", "O -2.94 -0.02 -1.31", "O 2.74 0.17 1.40", "O 0.44 -2.97 -0.81", "O 0.52 2.16 -0.78", "O -0.56 1.48 2.00", "O -0.06 0.20 1.51"], "next_state_found": {"method": "HSE06", "higher_by_eV": {"HSE06": 0.04}, "net_spin_μB": 1, "structure": "One Y lies on a 7-fold site of Hf, with 8 O at 2.09 to 2.94 Å. One Y lies on a 7-fold site of Hf, with 8 O at 2.17 to 2.98 Å. Those two atoms are 3.68 Å apart. Of the host's other atoms, these have drawn together: O–O from 2.53 to 1.46 Å and Zr–O from 3.23 to 2.49 Å. Of the host's other atoms, these have drawn apart: O–Zr from 2.03 to 2.72 Å. Its largest moments, in μB, are 0.83 on O."}}, {"method": "HSE06", "charge": 0, "stable_for_fermi_levels_eV": [0.5, 0.78], "net_spin_μB": 0, "structure": "One Y lies on a 7-fold site of Hf, with 8 O at 2.10 to 2.98 Å. One Y lies on a 7-fold site of Hf, with 8 O at 2.18 to 2.99 Å. Those two atoms are 3.67 Å apart. Of the host's other atoms, these have drawn together: O–O from 2.53 to 1.46 Å and Zr–O from 3.23 to 2.51 Å. Of the host's other atoms, these have drawn apart: O–Zr from 2.03 to 2.75 Å.", "energy_eV": {"HSE06": 23746.684}, "of_which_Kumagai_Oba_correction_eV": 0, "nearest_atoms": ["Y -1.38 1.20 -0.09", "Y 1.38 -1.20 0.09", "O -2.17 3.01 -0.78", "O 0.48 -2.99 -0.77", "O -0.19 -0.23 -1.28", "O 3.17 -2.25 -0.74", "O -2.67 0.05 1.34", "O 1.99 -2.20 2.01", "O -2.92 0.06 -1.28", "O 0.54 2.23 -0.76", "O 2.54 0.24 -1.25", "O -0.55 1.53 2.03", "O -0.04 0.26 1.53", "O 2.74 0.20 1.41"], "next_state_found": {"method": "HSE06", "higher_by_eV": {"HSE06": 0.17}, "net_spin_μB": 2, "structure": "One Y lies on a 7-fold site of Hf, with 7 O at 2.16 to 2.35 Å. One Y lies on a 7-fold site of Hf, with 8 O at 2.12 to 3.02 Å. Those two atoms are 3.74 Å apart. Its largest moments, in μB, are 0.76 on O, 0.62 on O, 0.32 on O and 0.11 on O."}}, {"method": "HSE06", "charge": -1, "stable_for_fermi_levels_eV": null, "net_spin_μB": 1, "structure": "One Y lies on a 7-fold site of Hf, with 7 O at 2.17 to 2.34 Å. One Y lies on a 7-fold site of Hf, with 7 O at 2.15 to 2.43 Å. Those two atoms are 3.56 Å apart. Its largest moments, in μB, are 0.67 on O and 0.26 on O.", "energy_eV": {"HSE06": 23747.516}, "of_which_Kumagai_Oba_correction_eV": 0.232}, {"method": "HSE06", "charge": -2, "stable_for_fermi_levels_eV": [0.78, 5.58], "net_spin_μB": 0, "structure": "One Y lies on a 7-fold site of Hf, with 7 O at 2.17 to 2.34 Å. One Y lies on a 7-fold site of Hf, with 7 O at 2.16 to 2.37 Å. Those two atoms are 3.57 Å apart.", "energy_eV": {"HSE06": 23748.25}, "of_which_Kumagai_Oba_correction_eV": 0.576, "nearest_atoms": ["Y 1.32 1.20 -0.01", "Y -1.32 -1.20 0.01", "O -2.22 -2.97 -0.84", "O 0.43 3.01 -0.80", "O -0.07 0.17 1.37", "O -2.75 -0.10 1.31", "O -0.22 0.19 -1.38", "O 3.16 2.26 -0.83", "O -0.69 -2.23 1.94", "O 0.53 -2.24 -0.82", "O 1.94 2.23 1.94", "O 2.51 -0.26 -1.34", "O 2.65 -0.20 1.29", "O -2.94 -0.10 -1.32"], "next_state_found": {"method": "HSE06", "higher_by_eV": {"HSE06": 0.02}, "net_spin_μB": 0, "structure": "One Y lies on a 7-fold site of Hf, with 7 O at 2.17 to 2.34 Å. One Y lies on a 7-fold site of Hf, with 7 O at 2.13 to 2.37 Å. Those two atoms are 3.76 Å apart."}}, {"method": "HSE06", "charge": -3, "stable_for_fermi_levels_eV": null, "net_spin_μB": 1, "structure": "One Y lies on a 7-fold site of Hf, with 7 O at 2.16 to 2.41 Å. One Y lies on a 7-fold site of Hf, with 7 O at 2.17 to 2.33 Å. Those two atoms are 3.59 Å apart. Its largest moments, in μB, are 0.41 on Zr.", "energy_eV": {"HSE06": 23754.021}, "of_which_Kumagai_Oba_correction_eV": 1.009}, {"method": "HSE06", "charge": -4, "stable_for_fermi_levels_eV": null, "net_spin_μB": 0, "structure": "One Y lies on a 7-fold site of Hf, with 7 O at 2.20 to 2.50 Å. One Y lies on a 7-fold site of Hf, with 7 O at 2.17 to 2.33 Å. Those two atoms are 3.65 Å apart. Of the host's other atoms, these have drawn together: Zr–O from 3.23 to 2.34 Å.", "energy_eV": {"HSE06": 23759.66}, "of_which_Kumagai_Oba_correction_eV": 1.577}], "search": {"charges_tried": [-6, -5, -4, -3, -2, -1, 0, 1, 2], "r2SCAN_relaxations_in_the_small_cell": 434, "r2SCAN_relaxations_in_the_main_cell": 53, "HSE06_relaxations": 44}, "host_crystal": {"lattice": "relaxed in r²SCAN", "primitive_cell_Å": ["0.0000 5.0513 0.0000", "-0.0078 0.0000 5.0786", "5.2656 0.0000 -0.0080"], "atoms_Å": ["Hf 0.1747 1.1744 0.0010", "Zr 5.1052 3.8692 2.5347", "Zr 2.4724 1.1821 2.5387", "Hf 2.8075 3.8769 -0.0031", "O 0.6838 2.1651 1.8207", "O 4.5383 2.8609 4.3656", "O 1.9054 2.1904 4.3696", "O 3.3166 2.8862 1.8166", "O 1.2180 4.8622 3.8199", "O 4.0558 0.1906 1.2611", "O 1.4230 4.8608 1.2651", "O 3.8508 0.1891 3.8159"], "static_permittivity_in_r2SCAN_xx_yy_zz": [20.5, 25.8, 24.5], "supercells": {"small": {"atoms": 96, "nearest_image_Å": 10.5}, "main": {"atoms": 144, "nearest_image_Å": 12.5, "matrix": [[-2, 1, -1], [1, -2, -1], [-1, -2, 1]], "k_point": [0.188, 0.187, -0.25]}, "large": {"atoms": 312, "nearest_image_Å": 16}}}, "notes_on_the_results": {"notes_with_values_in_HSE06_unless_they_name_another_method": ["Y_Hf–Y_Hf(+2) has more bonds between the host's anions than at -2, so its further holes may be held by the rearranged host as much as by the defect.", "Y_Hf–Y_Hf(+1) has more bonds between the host's anions than at -2, so its further holes may be held by the rearranged host as much as by the defect.", "Y_Hf–Y_Hf(+2) has a state in which atoms of the host have joined or left their sites to take the further holes, which isn't counted. It would lie under the less positive charges for a Fermi level below 0.83 eV. The state that is given lies 0.77 eV above it.", "As the cell gives it, Y_Hf would also take the charge -5 within 0.5 eV of the conduction band. That isn't counted, as those electrons may be the host's own, and so may those of any level as near to that band.", "Y_Hf(+1) has a state in which atoms of the host have joined or left their sites to take the further holes, which isn't counted. It would lie under the less positive charges for a Fermi level below 0.85 eV. The state that is given lies 0.62 eV above it.", "Y_Hf(+2) has a state in which atoms of the host have joined or left their sites to take the further holes, which isn't counted. It would lie under the less positive charges for a Fermi level below 0.67 eV.", "In HSE06 the host traps a hole by itself, 0.34 eV from the band's edge, so a further one that a defect holds no more than 0.05 eV deeper isn't counted."]}, "run_times": ["search of many r²SCAN relaxations, four at a time, in the small cell, 10 runs (96 atoms): 1,373 to 4,506 s each on 16 vCPUs (AMD EPYC, Intel Xeon).", "r²SCAN relaxation, in the main cell, 54 runs: 70 to 1,111 s each on 8 vCPUs (AMD EPYC, Intel Xeon).", "HSE06 band edges, in the primitive cell (12 atoms): 27 s on 32 vCPUs (AMD EPYC).", "r²SCAN band edges, in the primitive cell, 2 runs (12 atoms): 9 to 48 s each on 32 vCPUs (AMD EPYC).", "HSE06 relaxation, in the main cell, 45 runs: 6 to 29 s each on one H100.", "r²SCAN relaxation, in the large cell: 78 s on 32 vCPUs (AMD EPYC).", "r²SCAN relaxation, in the large cell, 5 runs: 6 to 21 s each on one H100.", "PBE0 relaxation, in the main cell, 6 runs: 6 to 11 s each on one H100.", "PBE0 band edges, in the primitive cell (12 atoms): 24 s on 32 vCPUs (AMD EPYC)."]}